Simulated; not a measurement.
{"material": "amorphous SiO₂/largely crystalline HfO₂ with an oxide layer of 75% Nd and 25% Mo", "family": "dipole layers between amorphous silica and largely crystalline hafnia", "design": {"dopant": "Nd", "codopant": "Mo", "share": 25}, "added_cations_1e14_per_cm2": {"Mo": 1.81, "Nd": 5.44}, "method": "Learned potentials made this structure. NEP89 quenched the two films, and PET-MAD relaxed them, and then, with every mass set to 25 u, melted the middle of the stack at 5000 K, held it at 3200 K for 4.5 ps, cooled it to 1400 K in 9 ps and then to 100 K, and relaxed it. r²SCAN in our DFT code at 500 eV (PAW, Γ point, dipole correction) then relaxed it for up to 12 steps, towards 0.12 eV/Å. Atoms tagged 0 stayed where the potentials put them, and those tagged 2 moved as one body. The undoped stacks' and crystalline oxides' values were calculated beforehand in our DFT code, with the same PAW files. A threshold shift is the vacuum step of a blank, which is the same stack with a layer of HfO₂, less this stack's. The learned potential is poor for open 4f shells, so it melted La in place of Nd, and only the DFT relaxation tells the two apart. There Nd is trivalent, with its 4f electrons held in the core, so their levels are left out of the gap.", "check_against_measurements": "This method missed its check: for six elements, differences between mean shifts were 0.32 V off, where 0.25 was allowed and predicting no change gives 0.44. That supports a large change's direction, and not its size. The other quantities are unchecked. No measured shift was compared for Mo. No measured shift was compared for Nd.", "limits": "There is no silicon channel, gate metal or fixed charge, and the layer was put at the interface by hand. The potentials have no explicit long-range electrostatics. PET-MAD's energies favour large dipoles more than r²SCAN's do, so it probably exaggerates differences between layers. The slab's free faces can set its gap. The melt's height is fixed by an assumed volume for each oxide, which the added thickness mostly repeats.", "note": "This is one small glass. Its step scatters from glass to glass by 0.6 to 1.2 V, depending on the layer, so only the mean of many is a prediction. A state's shares are as our DFT code divides it among the atoms, and another division would give other shares.", "caution": "Some of these results are doubtful; see the notes after them.", "zero_of_the_shifts": "The blank only adds HfO₂ to HfO₂, which should shift nothing, yet its vacuum step lies 0.26 ± 0.05 V from that of the stack with no layer, for an unknown cause. So the zero of these shifts is unsure by about that much, and those from the blank were mostly more negative than the measured ones.", "threshold_shift_of_all_cells_V": {"mean": -0.444, "standard_error": 0.076, "cells": 126, "mean_from_the_stack_with_no_layer": -0.181}, "r2SCAN": {"vacuum_step_hafnia_less_silica_eV": -1.867, "slab_gap_eV": 3.645, "highest_filled_state_shares": {"O": 0.95, "Si": 0.03, "Hf": 0.01, "Nd": 0.01, "Mo": 0.0}, "lowest_empty_state_shares": {"O": 0.42, "Si": 0.01, "Hf": 0.0, "Nd": 0.03, "Mo": 0.55}, "threshold_shift_V": 0.259, "largest_force_left_eV_per_angstrom": 0.055, "dopants": {"Mo": {"effective_coordination_number": 3.81, "oxygen_bond_angstrom": 1.766, "share_of_its_oxygens_on_Si": 0.12, "share_of_its_oxygens_on_Hf": 0.25}, "Nd": {"effective_coordination_number": 5.79, "oxygen_bond_angstrom": 2.408, "share_of_its_oxygens_on_Si": 0.31, "share_of_its_oxygens_on_Hf": 0.58}}, "Si_O_Si_bridges": 44, "oxygens_on_one_Si": 8, "O_O_bonds": 0}, "structure_from_the_learned_potentials": {"cell_angstrom": [10.5, 10.5, 30.0], "elements": "O O O Si O Si O Si O O O Si Si O Si O Si O O Si O O O Si Si O O O Si Si O Si O Si O Si O Si O Si O O Si O Si O O O O Si O O O O O O O O O O Si O Si O Si O O O O O Si O Hf Hf O Hf O O O O O O Hf O Hf Hf O Hf O Hf O O O O O Hf Hf Hf O O Hf O Hf O O O O Hf Hf O O O Hf O O O Hf O O Hf O O O Hf O O O O O O Hf O Hf O O O Hf O O Hf O O Hf O Nd Nd O O O O Nd Nd O O O O O O Mo O O O O O Mo Nd Nd", "tags": "11101001101000111110100100000011100101010110010010110101001111001000111022211212212212111122111211121212112121212212112221222121211121221212122111111111111111111111111", "positions_angstrom": [[2.9, 5.671, 10.092], [2.741, 0.97, 11.859], [4.612, 0.645, 9.988], [3.048, 6.274, 8.598], [6.015, 6.232, 10.151], [3.704, 4.766, 6.133], [3.866, 1.414, 7.643], [3.563, 10.412, 10.944], [9.138, 10.112, 12.013], [5.513, 8.206, 5.518], [6.987, 4.965, 12.256], [8.765, 9.824, 6.451], [5.03, 0.634, 8.46], [2.208, 0.648, 5.694], [10.343, 9.067, 11.772], [6.746, 0.265, 11.634], [5.681, 7.422, 9.148], [6.761, 8.341, 12.732], [8.496, 1.416, 9.986], [8.962, 6.721, 6.642], [6.35, 9.952, 14.878], [8.94, 5.704, 7.922], [10.147, 10.12, 5.606], [1.827, 0.623, 13.154], [7.987, 1.631, 8.438], [7.657, 6.452, 5.672], [0.04, 3.918, 9.079], [5.44, 9.821, 7.569], [5.764, 9.775, 5.962], [8.961, 4.293, 8.718], [4.469, 9.407, 11.846], [6.084, 9.281, 11.566], [0.835, 1.284, 9.328], [3.611, 1.467, 6.043], [2.461, 5.691, 5.53], [7.032, 8.575, 14.35], [8.666, 0.412, 7.641], [10.141, 2.735, 12.786], [1.766, 6.825, 7.777], [1.122, 10.185, 9.272], [6.324, 6.992, 7.716], [7.847, 4.362, 9.913], [3.452, 4.226, 10.624], [6.371, 1.542, 8.51], [6.106, 6.777, 6.11], [10.021, 4.124, 13.528], [8.414, 3.063, 7.788], [5.112, 5.533, 5.707], [2.546, 9.731, 9.904], [1.471, 6.856, 6.168], [6.226, 8.704, 10.025], [0.123, 9.3, 10.174], [4.819, 0.511, 5.366], [2.965, 4.247, 12.207], [8.879, 8.308, 7.047], [5.061, 3.956, 10.57], [3.632, 4.993, 7.754], [3.628, 3.132, 5.72], [10.052, 7.566, 12.161], [0.381, 2.905, 11.365], [8.252, 0.861, 11.502], [8.599, 8.228, 14.703], [1.202, 9.896, 6.113], [1.726, 8.403, 5.633], [6.491, 4.82, 10.759], [1.096, 9.805, 7.717], [4.09, 7.516, 8.796], [7.354, 10.024, 5.634], [8.674, 2.065, 12.501], [2.53, 3.141, 9.86], [0.936, 2.801, 9.884], [10.402, 6.494, 5.9], [3.925, 9.364, 24.2], [9.182, 9.359, 24.212], [5.072, 0.611, 24.634], [2.882, 9.404, 20.524], [8.984, 3.004, 17.509], [0.146, 2.359, 22.815], [1.359, 2.416, 18.996], [5.397, 5.862, 22.815], [5.068, 4.113, 24.629], [4.026, 7.56, 20.829], [3.921, 5.86, 24.199], [7.928, 2.359, 22.629], [5.241, 0.797, 19.09], [1.263, 0.611, 23.097], [6.117, 4.07, 17.215], [0.299, 7.622, 19.238], [8.306, 5.233, 15.707], [8.312, 5.722, 20.466], [0.149, 9.36, 22.816], [7.923, 5.862, 22.628], [1.545, 0.601, 20.972], [6.799, 4.124, 20.968], [1.476, 4.191, 20.871], [1.258, 7.609, 23.093], [5.535, 4.136, 19.243], [2.73, 2.4, 20.481], [6.776, 7.813, 20.896], [2.632, 0.615, 24.572], [5.232, 9.188, 16.38], [10.325, 7.605, 24.627], [2.939, 5.854, 20.569], [5.068, 7.611, 24.63], [4.296, 5.9, 18.794], [6.709, 0.347, 20.758], [7.886, 0.611, 24.59], [5.47, 7.537, 19.389], [3.922, 2.36, 24.202], [4.058, 4.131, 20.698], [2.671, 5.857, 22.61], [3.468, 8.301, 16.213], [1.259, 4.109, 23.094], [2.677, 9.371, 22.612], [6.661, 2.327, 19.101], [5.403, 9.364, 22.82], [8.021, 2.28, 20.562], [6.861, 5.895, 19.092], [2.628, 4.112, 24.568], [9.18, 2.356, 24.211], [0.143, 5.858, 22.811], [9.214, 9.006, 18.76], [7.883, 7.611, 24.585], [6.513, 4.111, 23.111], [10.325, 4.108, 24.629], [9.272, 3.836, 20.229], [2.675, 2.358, 22.611], [1.393, 4.158, 17.116], [2.629, 7.613, 24.562], [9.202, 0.675, 20.463], [8.246, 9.325, 20.561], [9.33, 7.52, 20.786], [9.177, 5.857, 24.21], [6.481, 8.521, 17.882], [7.882, 4.11, 24.585], [7.932, 9.368, 22.629], [0.428, 4.246, 18.863], [10.329, 0.608, 24.632], [1.515, 7.602, 20.986], [6.517, 0.612, 23.114], [4.081, 2.529, 18.756], [5.402, 2.361, 22.821], [6.512, 7.612, 23.112], [1.628, 5.972, 19.011], [2.894, 2.017, 16.41], [8.76, 5.957, 13.209], [2.73, 0.398, 14.458], [1.586, 9.209, 19.006], [3.978, 0.757, 20.629], [1.317, 0.463, 16.662], [8.358, 7.296, 16.903], [2.607, 6.051, 16.836], [0.47, 7.563, 17.054], [7.331, 2.614, 15.158], [4.456, 9.326, 19.113], [4.597, 6.248, 13.41], [2.017, 6.426, 14.354], [9.565, 5.909, 18.784], [3.244, 5.306, 13.702], [0.672, 1.693, 13.554], [3.538, 4.282, 15.145], [4.821, 0.557, 17.1], [1.074, 9.666, 12.799], [6.275, 7.55, 15.402], [7.704, 3.671, 16.411], [1.41, 9.017, 15.388], [0.162, 0.516, 18.586]]}, "structure_after_r2SCAN": {"cell_angstrom": [10.5, 10.5, 30.0], "elements": "O O O Si O Si O Si O O O Si Si O Si O Si O O Si O O O Si Si O O O Si Si O Si O Si O Si O Si O Si O O Si O Si O O O O Si O O O O O O O O O O Si O Si O Si O O O O O Si O Hf Hf O Hf O O O O O O Hf O Hf Hf O Hf O Hf O O O O O Hf Hf Hf O O Hf O Hf O O O O Hf Hf O O O Hf O O O Hf O O Hf O O O Hf O O O O O O Hf O Hf O O O Hf O O Hf O O Hf O Nd Nd O O O O Nd Nd O O O O O O Mo O O O O O Mo Nd Nd", "tags": "11101001101000111110100100000011100101010110010010110101001111001000111022211212212212111122111211121212112121212212112221222121211121221212122111111111111111111111111", "positions_angstrom": [[2.871, 5.655, 10.085], [2.697, 0.868, 11.974], [4.53, 0.633, 9.973], [3.048, 6.274, 8.598], [6.005, 6.246, 10.16], [3.704, 4.766, 6.133], [3.866, 1.414, 7.643], [3.495, 10.392, 10.945], [8.964, 10.011, 11.921], [5.513, 8.206, 5.518], [6.969, 4.955, 12.251], [8.765, 9.824, 6.451], [5.03, 0.634, 8.46], [2.208, 0.648, 5.694], [10.177, 8.989, 11.682], [6.639, 0.288, 11.62], [5.679, 7.42, 9.137], [6.626, 8.262, 12.602], [8.457, 1.428, 9.998], [8.962, 6.721, 6.642], [5.877, 9.782, 14.707], [8.94, 5.704, 7.922], [10.147, 10.12, 5.606], [1.697, 0.473, 13.187], [7.987, 1.631, 8.438], [7.657, 6.452, 5.672], [0.04, 3.918, 9.079], [5.44, 9.821, 7.569], [5.764, 9.775, 5.962], [8.961, 4.293, 8.718], [4.404, 9.345, 11.777], [6.015, 9.284, 11.488], [0.769, 1.258, 9.328], [3.611, 1.467, 6.043], [2.461, 5.691, 5.53], [6.652, 8.442, 14.232], [8.666, 0.412, 7.641], [10.113, 2.693, 12.782], [1.766, 6.825, 7.777], [1.048, 10.161, 9.269], [6.324, 6.992, 7.716], [7.824, 4.365, 9.898], [3.408, 4.198, 10.603], [6.371, 1.542, 8.51], [6.106, 6.777, 6.11], [9.992, 4.094, 13.502], [8.414, 3.063, 7.788], [5.112, 5.533, 5.707], [2.443, 9.712, 9.953], [1.471, 6.856, 6.168], [6.223, 8.735, 9.954], [0.015, 9.245, 10.106], [4.819, 0.511, 5.366], [2.812, 4.133, 12.144], [8.879, 8.308, 7.047], [5.024, 3.97, 10.583], [3.632, 4.993, 7.754], [3.628, 3.132, 5.72], [9.888, 7.504, 12.134], [0.352, 2.82, 11.361], [8.164, 0.84, 11.488], [8.193, 8.055, 14.692], [1.202, 9.896, 6.113], [1.726, 8.403, 5.633], [6.469, 4.825, 10.752], [1.096, 9.805, 7.717], [4.09, 7.516, 8.796], [7.354, 10.024, 5.634], [8.666, 1.973, 12.537], [2.506, 3.102, 9.819], [0.911, 2.774, 9.874], [10.402, 6.494, 5.9], [2.986, 9.025, 23.887], [8.242, 9.02, 23.899], [4.132, 0.272, 24.321], [2.025, 9.077, 20.239], [8.402, 2.8, 17.536], [-0.794, 2.02, 22.502], [0.56, 2.078, 18.647], [4.458, 5.524, 22.502], [4.128, 3.775, 24.316], [3.122, 7.191, 20.505], [2.982, 5.522, 23.886], [6.988, 2.021, 22.316], [4.39, 0.483, 18.834], [0.323, 0.272, 22.784], [5.563, 3.74, 16.914], [-0.557, 7.277, 18.972], [7.825, 4.986, 15.571], [7.397, 5.434, 20.182], [-0.791, 9.022, 22.504], [6.984, 5.524, 22.315], [0.616, 0.256, 20.637], [5.87, 3.811, 20.646], [0.586, 3.823, 20.585], [0.318, 7.271, 22.78], [4.676, 3.822, 18.893], [1.871, 2.105, 20.175], [5.849, 7.481, 20.581], [1.692, 0.277, 24.26], [4.518, 8.98, 16.032], [9.385, 7.267, 24.314], [2.04, 5.495, 20.261], [4.128, 7.273, 24.317], [3.394, 5.551, 18.435], [5.796, 0.041, 20.508], [6.946, 0.273, 24.277], [4.554, 7.217, 19.043], [2.983, 2.022, 23.889], [3.186, 3.808, 20.383], [1.731, 5.519, 22.297], [2.782, 7.977, 16.05], [0.32, 3.77, 22.782], [1.737, 9.033, 22.299], [5.813, 2.011, 18.811], [4.463, 9.025, 22.507], [7.169, 2.006, 20.261], [5.964, 5.6, 18.783], [1.689, 3.774, 24.255], [8.24, 2.018, 23.899], [-0.797, 5.519, 22.499], [8.388, 8.688, 18.467], [6.943, 7.273, 24.272], [5.574, 3.773, 22.798], [9.385, 3.769, 24.316], [8.392, 3.594, 20.094], [1.736, 2.02, 22.298], [0.524, 3.827, 16.807], [1.689, 7.274, 24.249], [8.268, 0.356, 20.11], [7.308, 9.001, 20.237], [8.417, 7.228, 20.508], [8.238, 5.518, 23.898], [5.644, 8.3, 17.653], [6.942, 3.772, 24.272], [6.992, 9.03, 22.316], [-0.487, 3.866, 18.53], [9.39, 0.27, 24.319], [0.608, 7.261, 20.696], [5.578, 0.274, 22.801], [3.237, 2.239, 18.431], [4.462, 2.023, 22.508], [5.573, 7.274, 22.799], [0.714, 5.61, 18.738], [1.905, 1.839, 16.28], [8.68, 5.914, 13.264], [2.409, 0.081, 14.568], [0.767, 8.845, 18.706], [3.068, 0.465, 20.344], [0.366, 0.196, 16.395], [7.582, 7.07, 16.744], [1.677, 5.801, 16.612], [-0.285, 7.234, 16.784], [7.087, 2.282, 15.054], [3.604, 9.031, 18.922], [4.108, 6.124, 13.566], [1.419, 6.28, 14.163], [8.666, 5.609, 18.507], [2.74, 5.167, 13.672], [0.673, 1.69, 13.607], [2.849, 4.144, 15.146], [4.05, 0.233, 16.884], [0.853, 9.608, 12.746], [5.808, 7.383, 15.177], [7.212, 3.431, 16.265], [0.754, 8.804, 15.24], [-0.613, 0.133, 18.435]]}, "notes_on_the_results": {"known_limit": "Where our DFT code holds a lanthanide's 4f shell in the core, it uses pslibrary's PAW files with an added f projector. That projector was set by agreement with VASP, so a repeat in VASP isn't wholly independent. "}, "run_times": ["melt and quench of 2 cells with the learned potential PET-MAD, 64 runs (167 atoms): 3,159 to 6,174 s each on 4 vCPUs (AMD EPYC).", "r²SCAN relaxation in our DFT code, 128 runs (167 atoms): 173 to 892 s each on 16 vCPUs (AMD EPYC, Intel Xeon).", "HSE06 single point in our DFT code, 4 runs (167 atoms): 528 to 905 s each on 16 vCPUs (AMD EPYC)."]}